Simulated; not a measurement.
{"formula": "C4H8F4O2Te", "space_group": "C2/c", "property": "Bader charges", "method": {"name": "r²SCAN+rVV10, with Bader's analysis of the density", "program": "our DFT code", "known_error": "In our tests on over 100 crystals, our DFT code's and VASP's mean charges of an element differed by 0.01 e in the median, and by about 0.3 e at most, in perchlorates, where our DFT code's match a calculation with all the electrons."}, "notes": ["A Bader charge is not an oxidation state: in a salt it's usually smaller, and in an alloy it also counts how the atoms share the space.", "Our own script averages the atoms' charges, and gives any maximum of the density on a bond between two like atoms of a non-metal or metalloid to those atoms.", "The values leave out spin–orbit coupling.", "The remaining notes are on the crystal's structure and ground state.", "In a crystal of molecules, the gap in r²SCAN+rVV10 was typically 35 to 45% narrower than by G₀W₀ in our tests.", "With spin–orbit coupling a gap in r²SCAN+rVV10 is usually too narrow, so it needn't be nearer the real one than the gap without."], "values": {"mean_charges_e": {"C": 0.46, "H": 0.06, "O": -1.11, "Te": 2.75, "F": -0.72}, "mean_basin_volumes_Å3": {"C": 7.4, "H": 6.2, "O": 11.8, "Te": 14.1, "F": 14.9}}, "structure": {"cell": {"a": 15.047, "b": 6.783, "c": 7.876, "beta": 117.8}, "sites": [["C", "8f", 0.1527, 0.1744, 0.4275], ["C", "8f", 0.2429, 0.072, 0.5831], ["H", "8f", 0.0863, 0.1492, 0.4467], ["H", "8f", 0.1386, 0.1228, 0.2856], ["H", "8f", 0.2329, 0.0873, 0.0706], ["H", "8f", 0.2439, 0.3807, 0.2741], ["O", "8f", 0.1698, 0.3838, 0.4393], ["Te", "4e", 0, 0.5769, 0.25], ["F", "8f", 0.0551, 0.3428, 0.0235], ["F", "8f", 0.0964, 0.2349, 0.7666]], "relaxed_in": "r²SCAN+rVV10", "starting_structure": "a measured one from the Crystallography Open Database"}, "ground_state": {"method": "r²SCAN+rVV10", "program": "our DFT code", "energy_above_hull_meV_per_atom": 214, "magnetic_order": "none"}, "notes_on_the_results": {"notes": ["The remaining notes are on the crystal's structure and ground state.", "Its volume ends 6% smaller than in the measured structure from which it began. The calculation leaves out thermal and zero-point expansion."]}, "run_times": {"this_property": ["Our DFT code, r²SCAN+rVV10 single point with Bader charges (38 atoms, 120 k-points): 24 s on 16 vCPUs (AMD EPYC)."]}}